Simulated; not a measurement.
{"formula": "Sc(ClO4)2(OH)·H2O", "space_group": "P2_1/c", "property": "band gap under pressure", "method": {"name": "r²SCAN+rVV10, from cells of slightly less and more volume with the shape and atoms relaxed, at 0 K", "program": "dft", "known_error": "In our tests of r²SCAN on nine mostly stiff crystals without moments, the gap's dE/d ln V was on average 1.0 eV from the measured one and its dE/dP 7 meV per GPa, though a soft crystal's error per GPa can be many times that."}, "notes": ["Its molecules, chains or layers are only weakly bound to one another, so the modulus, and any slope per GPa, is rough.", "The remaining notes are on the crystal's structure and ground state.", "The gap in r²SCAN+rVV10 is typically 20 to 30% too narrow, by our tests."], "caution": "The crystal's structure or ground state is in some doubt; see the notes after the results.", "values": {"gap_slope_with_pressure_meV_per_GPa": 75.8, "gap_slope_with_log_volume_eV": -1.37, "least_direct_gap_slope_with_log_volume_eV": -1.39, "hydrostatic_bulk_modulus_GPa": 18.1}, "structure": {"cell": {"a": 8.76, "b": 7.126, "c": 14.208, "beta": 124.21}, "sites": [["Sc", "4e", 0.217, 0.0291, 0.0837], ["H", "4e", 0.0217, 0.7757, 0.5796], ["H", "4e", 0.2813, 0.5748, 0.4178], ["H", "4e", 0.2979, 0.743, -0.0138], ["Cl", "4e", 0.1285, 0.1284, 0.7175], ["Cl", "4e", 0.5011, 0.0979, 0.6391], ["O", "4e", 0.0126, 0.6513, 0.5487], ["O", "4e", 0.0321, 0.2092, 0.7613], ["O", "4e", 0.0065, 0.0358, 0.6106], ["O", "4e", 0.2237, 0.217, 0.1989], ["O", "4e", 0.2869, 0.6214, 0.4846], ["O", "4e", 0.273, 0.0036, 0.7985], ["O", "4e", 0.3656, 0.5461, 0.1009], ["O", "4e", 0.3634, 0.56, 0.8835], ["O", "4e", 0.4093, 0.224, 0.0835], ["O", "4e", 0.4103, 0.6267, 0.7379]], "relaxed_in": "r²SCAN+rVV10", "starting_structure": "a calculated one from the Materials Project"}, "ground_state": {"method": "r²SCAN+rVV10", "program": "dft", "energy_above_hull_meV_per_atom": 70, "band_gap_eV": 5.05, "magnetic_order": "none"}, "notes_on_the_results": {"notes": ["With 2% less and more volume (steps of 0.02 in ln V), and the shape and atoms relaxed, the pressure changes by +0.40 and −0.33 GPa, which is a bulk modulus of 18.1 GPa. Each 1% of volume changes a by 0.85%, b by 0.21% and c by 0.20%, and the angles too.", "The r²SCAN+rVV10 gap changes by +27 meV when squeezed and by −27 meV when stretched, so dE/d ln V is −1.37 eV and dE/dP is 75.8 meV per GPa.", "The gap stays direct, so the least direct gap has nearly the same slope.", "The remaining notes are on the crystal's structure and ground state.", "The crystal's relaxation moved far from the starting structure."]}, "run_times": {"this_property": ["r²SCAN+rVV10 relaxation in a fixed cell, 9 runs (64 atoms, 60 k-points): from 19 s (1 step) to 2.5 min (9 steps) on 16 vCPUs (Intel Xeon), summing to 15 min.", "r²SCAN+rVV10 single point with band energies, 3 runs (64 atoms, 18 k-points, bands at 25 k-points): 22 to 26 s each on 16 vCPUs (Intel Xeon), summing to 70 s.", "Together these used 4.2 vCPU-hours."]}}